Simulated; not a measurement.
{"formula": "Cu2ZnSnTeSe3", "space_group": "Cm", "property": "effective masses", "method": {"name": "HSE06 with spin–orbit coupling and without phonons, as the bare bands' conductivity masses, averaged over each edge's carriers at 300 K", "program": "dft"}, "notes": ["Coordinates of k are in the reciprocal axes of the conventional cell.", "The remaining notes are on the crystal's structure and ground state.", "r²SCAN+rVV10 puts Cu's and Ag's filled d levels too high, so such a compound's gap is typically 0.6 to 1.1 eV too narrow, and can close."], "caution": "Some of these results are doubtful; see the notes after them.", "values": {"electron_mass_mₑ": 0.11, "electron_mass_in_the_lightest_direction_mₑ": 0.1, "electron_mass_in_the_heaviest_direction_mₑ": 0.11, "electron_density_of_states_mass_mₑ": 0.093, "effective_density_of_conduction_states_at_300_K_per_cm3": 7.1e+17, "hole_mass_mₑ": 0.39, "hole_mass_in_the_lightest_direction_mₑ": 0.2, "hole_mass_in_the_heaviest_direction_mₑ": 1.5, "hole_density_of_states_mass_mₑ": 0.42, "effective_density_of_valence_states_at_300_K_per_cm3": 6.8e+18}, "structure": {"cell": {"a": 8.192, "b": 8.128, "c": 7.076, "beta": 125.21}, "sites": [["Cu", "4b", 0, 0.2362, 0], ["Zn", "2a", 0.5027, 0, 0.5233], ["Sn", "2a", 0.0185, 0, 0.5169], ["Te", "2a", 0.6073, 0, 0.2358], ["Se", "2a", 0.1361, 0, 0.2477], ["Se", "4b", 0.1408, 0.258, 0.7822]], "relaxed_in": "r²SCAN+rVV10", "starting_structure": "a calculated one from the Open Quantum Materials Database"}, "ground_state": {"method": "r²SCAN+rVV10", "program": "dft", "energy_above_hull_meV_per_atom": 30, "magnetic_order": "none"}, "notes_on_the_results": {"notes": ["Electrons at 300 K, from the DFT code's levels in HSE06, with spin–orbit coupling. The sums are on a k-mesh of 114,240 points, which is filled where there are carriers. HSE06's levels were found at 630 distinct points, and give a gap of 0.44 eV. Of the electrons, 91% lie in one valley at Γ and 9% in one valley at the zone-boundary point k = (0, 1, 0), 0.10 eV further from the gap.", "Over all their valleys, the conductivity mass is 0.10 mₑ at 9° from c, 0.10 along b and 0.11 at 9° from the normal to the bc plane, with a harmonic mean of 0.11. The density-of-states mass is 0.093 mₑ, and so the complexity factor is 0.8, which is that mass over the conductivity mass's harmonic mean in all three directions, both unrounded, to the power 3/2. Among the calculated states within 0.1 eV of the edge and the valleys within 0.2 eV, the next band lies at least 1.63 eV higher at the same wavevector.", "HSE06 can misplace one valley against another by 0.1 eV. The assured values, the least that are left with any one moved that far, though none beyond 0.2 eV is moved towards the edge, are 0.088 mₑ for the density-of-states mass and 0.8 for the complexity factor. With such a move either way, of the farther valleys too, or with none, the conductivity mass is estimated at 0.095 to 0.17 mₑ in whichever direction is then lightest, and 0.11 to 0.24 in the heaviest.", "By our limits, HSE06 was made self-consistent on a thinned k-mesh here. In our tests such a mesh left light masses up to 7% off where the direct gap was under 0.8 eV.", "The least direct gap is only 0.44 eV. Light masses often go nearly as that gap, and then share HSE06's error in it. Their mean at 300 K can be well above the mass at the edge itself.", "Holes at 300 K, from the DFT code's levels in HSE06, with spin–orbit coupling. The sums are on a k-mesh of 32,640 points, which is filled where there are carriers. HSE06's levels were found at 529 distinct points, and give a gap of 0.44 eV. The holes lie in one valley at Γ.", "Over all their valleys, the conductivity mass is 0.20 mₑ along b, 0.51 at 14° from the normal to the ab plane and 1.47 at 14° from a, with a harmonic mean of 0.39. The density-of-states mass is 0.42 mₑ, and so the complexity factor is 1.1, which is that mass over the conductivity mass's harmonic mean in all three directions, both unrounded, to the power 3/2. Among the calculated states within 0.1 eV of the edge, the next band lies at least 0.08 eV lower at the same wavevector."], "on_the_method": {"known_error": "We have no test on so narrow a gap, and in our tests on 15 crystals without moments and with gaps over 1 eV, HSE06's electron masses were typically 10% from the measured ones, while holes' are less sure."}}, "run_times": {"this_property": ["HSE06 single point with band energies, 2 runs (8 atoms, 75 k-points): 34 s (bands at 4 k-points) and 34 s (bands at 5 k-points) on 16 vCPUs (AMD EPYC).", "HSE06 single point (8 atoms, 75 k-points): 52 s on 16 vCPUs (AMD EPYC).", "r²SCAN single point with band energies, 2 runs (8 atoms, 32 k-points, bands at 89 k-points): 31 to 32 s each on 4 vCPUs (AMD EPYC).", "HSE06+SOC single point with band energies, 119 runs (8 atoms, 36 k-points): from 2.8 min (bands at 9 k-points) to 12 min (bands at 11 k-points) on 16 vCPUs (AMD EPYC), summing to 11 h.", "Together these used 172 vCPU-hours."]}}